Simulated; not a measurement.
{"formula": "BaIr2O6", "space_group": "P-31m", "property": "a calculation that gave no result", "of": {"calculation": "the electrons' response", "settings": {"functional": "hse06"}}, "method": {"name": "the electrons' response in HSE06, for the crystal as relaxed in r²SCAN", "program": "dft"}, "notes": ["The remaining notes are on the crystal's structure and ground state.", "Without a U, r²SCAN can turn an insulating oxide or halide with moments into a metal.", "r²SCAN can give a metal moments that are too large, or that the real one lacks, and can choose the wrong order."], "caution": "The crystal's structure or ground state is in some doubt; see the notes after the results.", "structure": {"cell": {"a": 5.315, "c": 5.557}, "sites": [["Ba", "1a", 0, 0, 0], ["Ir", "2d", "1/3", "2/3", 0.5], ["O", "6k", 0.3948, 0, 0.3066]], "relaxed_in": "r²SCAN", "starting_structure": "a calculated one from the Open Quantum Materials Database"}, "ground_state": {"method": "r²SCAN", "program": "dft", "energy_above_hull_meV_per_atom": 20, "magnetic_order": "antiferromagnetic"}, "notes_on_the_results": {"notes": ["A run's moments differed from the expected ones, in size or in sign, so it was set aside.", "The remaining notes are on the crystal's structure and ground state.", "The moments vanish in a run with spin–orbit coupling, so the magnetic order that is given may exist only without it."]}, "run_times": {"this_calculation": ["HSE06 single point (18 atoms, 32 k-points, spin-polarised): 3.5 min on 16 vCPUs (Intel Xeon).", "HSE06 DFPT permittivity and Born charges with their ground state (18 atoms, 32 k-points, spin-polarised): 17 min on 16 vCPUs (AMD EPYC).", "Together these used 5.4 vCPU-hours."]}}